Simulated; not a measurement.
{"formula": "GaAlN2", "space_group": "I-42d", "property": "point defect", "of": {"defect": "interstitial H"}, "method": {"name": "DD-RSH-CAM supercell at one k-point, with the atoms held where r²SCAN left them after a search in PBEsol, and corrected for its size", "program": "VASP 6.6.1, with our DFT code for the band gap and the permittivities, and pydefect 0.10.1 for the correction", "known_error": "Hydrogen's levels were 0.13 eV from measured ones on average in eight semiconductors, though in wide gaps it came out deep where a shallow state is also seen."}, "notes": ["Charges from +1 to −1 were calculated, in a supercell of 80 atoms whose images lie 9.9 Å apart. There, at one mean-value k-point, away from Γ, VASP relaxed nine defect structures with PBEsol, and then, with r²SCAN, the best at each charge that the defect held. A relaxation stops, often at its first step in the second functional, once it is predicted to gain under 4 meV more in the first or 8 meV in the second, and that gain is counted. One that runs out of steps may have up to 50 meV left. The size correction (after Kumagai and Oba) uses a static permittivity of 8.9.", "VASP then ran DD-RSH-CAM on four of the defect's structures and on the perfect cell, with the atoms held. Those are the states that were stable in r²SCAN or might become so, and the hybrid hasn't tested any other charge. The valence-band top is the perfect cell's highest level, moved by r²SCAN's step from its k-point to the true top, and the gap of 4.9 eV is DD-RSH-CAM's by our DFT code. DD-RSH-CAM's share of exact exchange falls from 100% at short range to 21% at long range, which is the inverse of the crystal's electronic permittivity, and is half way between at 0.3 Å.", "Only its likeliest places were calculated, so a lower one may have been missed. Only the nearest neighbours are listed, so longer bonds may be left out.", "The remaining notes are on the crystal's structure and ground state.", "The gap in r²SCAN is typically 20 to 30% too narrow, by our tests."], "caution": "The crystal's structure or ground state is in some doubt; see the notes after the results.", "values": {"host_band_gap_eV": 4.87, "stable_charges": [1, -1], "transition_levels": [{"charges": "+1/-1", "above_valence_band_eV": 3.49, "below_conduction_band_eV": 1.38}]}, "structure": {"cell": {"a": 4.432, "c": 8.871}, "sites": [["Ga", "4a", 0, 0, 0], ["Al", "4b", 0, 0, 0.5], ["N", "8d", 0.2626, 0.25, 0.125]], "relaxed_in": "r²SCAN", "starting_structure": "a calculated one from the Alexandria database"}, "ground_state": {"method": "r²SCAN", "program": "our DFT code", "energy_above_hull_meV_per_atom": 14, "magnetic_order": "none"}, "notes_on_the_results": {"notes": ["As the Fermi level rises through the gap, the defect's charge goes from +1 to −1. (+1/−1) lies 3.49 eV above the valence-band top and 1.38 eV below the conduction-band bottom. It takes more than one electron at once (negative U), and there the charge 0 lies 1.04 eV higher.", "Counting from the valence-band top, the study from r²SCAN's energies, in HSE06's gap of 4.2 eV, has (+1/−1) at 2.94 eV. That puts (+1/−1) 1.29 eV below HSE06's conduction-band bottom.", "At a charge of +1, it has 1 N at 1.05 Å. At a charge of −1, it has 2 Al at 1.79 Å and 2 Ga at 1.86 Å.", "The remaining notes are on the crystal's structure and ground state.", "Another structure of this formula, one from the Materials Project in space group P3m1, lies 6 meV per atom below the crystal."]}, "run_times": {"this_property": ["Our DFT code, r²SCAN DFPT permittivity and Born charges with their ground state (8 atoms, 5×5×5 k-mesh, further k-points of its own for the field's response): 15 s on 4 vCPUs (AMD EPYC).", "Our DFT code, RPA@r²SCAN dielectric matrix at one q-point with its ground state (8 atoms, 9 k-points, 782 empty bands, 150 eV screening cutoff): 11 s on 4 vCPUs (AMD EPYC).", "Our DFT code, DD-RSH-CAM single point (8 atoms, 75 k-points): 11 s on 16 vCPUs (AMD EPYC).", "Our DFT code, DD-RSH-CAM's screened stand-in single point with band energies (8 atoms, 75 k-points, bands at 1 k-point): 15 s on 16 vCPUs (AMD EPYC).", "Our DFT code, r²SCAN single point (8 atoms, 5×5×5 k-mesh): 5 s on 4 vCPUs (AMD EPYC).", "Our DFT code, HSE06 single point with band energies (8 atoms, 75 k-points, bands at 1 k-point): 14 s on 16 vCPUs (AMD EPYC).", "Our DFT code, r²SCAN single point with band energies (8 atoms, 245 k-points, bands at 4 k-points): 5 s on 4 vCPUs (AMD EPYC).", "Our DFT code, r²SCAN DFPT Γ-point phonons, permittivity and Born charges with their ground state (8 atoms, 5×5×5 k-mesh, further k-points of its own for the field's response): 22 s on 4 vCPUs (AMD EPYC).", "pydefect, finite-size charge corrections, 17 runs: 1 to 3 s each on 4 vCPUs, summing to 38 s.", "Its runs, timed or not, include those on the perfect crystal, and the semilocal search for the defect's structures."]}}